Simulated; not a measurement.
{"formula": "InGa2N3", "space_group": "Cmc2_1", "property": "spin–orbit splittings at the band edges", "method": {"name": "r²SCAN with spin–orbit coupling", "program": "dft", "known_error": "In our tests on 11 semiconductors with no atom heavier than tellurium, r²SCAN's split-off energies were typically 5% under the measured ones (in Carrier and Wei, arXiv:cond-mat/0403409), while its gaps are usually too narrow, and its spin splittings have had only one test against measurement (Sakano et al., arXiv:1205.3005)."}, "notes": ["The bands, and so the gap, were made self-consistent with spin–orbit coupling, with no atom moved.", "The remaining notes are on the crystal's structure and ground state.", "The gap in r²SCAN is typically 20 to 30% too narrow, by our tests."], "structure": {"cell": {"a": 9.919, "b": 5.72, "c": 5.335}, "sites": [["In", "4a", 0, 0.1751, 0], ["Ga", "8b", 0.1705, 0.3366, 0.4968], ["N", "4a", 0, 0.1926, 0.5935], ["N", "8b", 0.1804, 0.3467, 0.1304]], "relaxed_in": "r²SCAN", "starting_structure": "a calculated one from the Materials Project"}, "values": {"r²SCAN_gap_without_the_coupling_eV": 1.39, "r²SCAN_gap_with_the_coupling_eV": 1.39, "valence_top_at": "Γ", "conduction_bottom_at": "Γ", "valence_spin_splitting_meV": 0, "valence_spin_splitting_coefficient_α_eV_Å": "under 0.05", "conduction_spin_splitting_meV": 0, "conduction_spin_splitting_coefficient_α_eV_Å": "under 0.05"}, "ground_state": {"method": "r²SCAN", "program": "dft", "energy_above_hull_meV_per_atom": 12, "magnetic_order": "none"}, "notes_on_the_results": {"notes": ["Without the coupling, the valence edge at Γ has three levels within 37 meV. With it, the second pair of levels there lies 3.3 meV lower than the first, and the third 40 meV lower. The closest fit to one threefold level has a split-off energy of 5.2 meV. That doesn't count as a value, since unrelated levels can fit so small an energy by chance.", "Without the coupling, the conduction edge isn't a threefold level that lies clear of the other bands, so it gets no split-off energy.", "Spins at the valence edge: the band's two branches lie within 1 meV of each other. Near Γ they have no splitting that is linear in k, or one with a coefficient under 0.05 eV Å.", "Spins at the conduction edge: the band's two branches lie within 1 meV of each other. Near Γ they have no splitting that is linear in k, or one with a coefficient under 0.05 eV Å."]}, "run_times": {"this_property": ["r²SCAN+SOC single point with band energies (12 atoms, 72 k-points, with a search for the band edges over many further k-points): 29 s on 16 vCPUs (AMD EPYC)."]}}